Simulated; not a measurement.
{"formula": "MnPt3Al2", "space_group": "Imma", "property": "plasma frequency and Fermi velocity", "method": {"name": "r²SCAN", "program": "The DFT code and BoltzTraP2 26.3.1", "known_error": "In our tests on 28 metals, its plasma frequencies missed the measured ones by 13% in the median and were mostly too high, most of all in the magnets Fe and FeSn, at 1.7 and 2.6 times the measured."}, "notes": ["BoltzTraP2 interpolated the bands from 1319 irreducible k-points. The sums over the Fermi surface are at 300 K, without spin–orbit coupling. The plasma frequency is Drude's, unscreened. All electrons are taken to have one mean free path λ, which isn't calculated. Correlations that make electrons heavier are left out.", "These are the figures of the magnetic order that is given, and can change much with that order.", "The remaining notes are on the crystal's structure and ground state.", "r²SCAN can give a metal moments that are too large, or that the real one lacks, and can choose the wrong order."], "structure": {"cell": {"a": 4.062, "b": 7.079, "c": 12.057}, "sites": [["Mn", "4e", 0, 0.25, 0.1743], ["Pt", "4a", 0, 0, 0], ["Pt", "8h", 0, 0.0238, 0.6643], ["Al", "4e", 0, 0.25, 0.4873], ["Al", "4e", 0, 0.25, 0.8378]], "relaxed_in": "r²SCAN", "starting_structure": "a calculated one from the Alexandria database"}, "values": {"plasma_frequency_eV": 3.89, "rms_fermi_velocity_1e5_m_per_s": 5.38, "resistivity_times_mean_free_path_1e-16_ohm_m2": 19.4, "lowest_plasma_frequency_eV": 3.09, "highest_plasma_frequency_eV": 4.38, "resistivity_times_mean_free_path_along_best_axis_1e-16_ohm_m2": 15.8, "resistivity_times_mean_free_path_along_worst_axis_1e-16_ohm_m2": 27.5}, "ground_state": {"method": "r²SCAN", "program": "dft", "energy_above_hull_meV_per_atom": 38, "magnetic_order": "antiferromagnetic"}, "notes_on_the_results": {"notes": ["The plasma frequency is 4.38 eV along b, 4.06 along a and 3.09 along c, with a root mean square of 3.89. On their own k-mesh, these sums have 0.29 states per eV and atom at the Fermi level.", "The resistivity times λ is 15.8 × 10⁻¹⁶ Ω m² along b, 18.2 along a and 27.5 along c, with a harmonic mean of 19.4."]}, "run_times": {"this_property": ["r²SCAN single point with band energies, 9 runs (12 atoms, 480 k-points, spin-polarised): from 43 s (bands at 93 k-points) to 2.8 min (bands at 560 k-points) on 16 vCPUs (Intel Xeon), summing to 14 min.", "BoltzTraP2, band interpolation and Boltzmann transport, 4 runs (12 atoms, 10 bands): from 10 s (93 irreducible k-points) to 16 s (1,319 irreducible k-points) on 4 vCPUs (Intel Xeon), summing to 47 s.", "Together these used 3.7 vCPU-hours."]}}